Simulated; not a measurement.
{"formula": "IrAsS", "space_group": "P2_13", "property": "Bader charges", "method": {"name": "r²SCAN, with Bader's analysis of the density", "program": "our DFT code", "known_error": "In our tests on over 100 crystals, our DFT code's and VASP's mean charges of an element differed by 0.01 e in the median, and by about 0.3 e at most, in perchlorates, where our DFT code's match a calculation with all the electrons."}, "notes": ["A Bader charge is not an oxidation state: in a salt it's usually smaller, and in an alloy it also counts how the atoms share the space.", "Our own script averages the atoms' charges, and gives any maximum of the density on a bond between two like atoms of a non-metal or metalloid to those atoms.", "The values leave out spin–orbit coupling.", "The remaining notes are on the crystal's structure and ground state.", "The gap in r²SCAN is typically 20 to 30% too narrow, by our tests."], "values": {"mean_charges_e": {"Ir": 0.12, "As": 0.39, "S": -0.5}, "mean_basin_volumes_Å3": {"Ir": 17.1, "As": 15.5, "S": 16.5}}, "structure": {"cell": {"a": 5.811}, "sites": [["Ir", "4a", 0.2531, 0.2531, 0.2531], ["As", "4a", 0.6331, 0.6331, 0.6331], ["S", "4a", 0.8628, 0.8628, 0.8628]], "relaxed_in": "r²SCAN", "starting_structure": "a calculated one from the Materials Project"}, "ground_state": {"method": "r²SCAN", "program": "our DFT code", "energy_above_hull_meV_per_atom": 6, "magnetic_order": "none"}, "notes_on_the_results": {"notes": ["The remaining notes are on the crystal's structure and ground state.", "The crystal lies 6 meV per atom above another structure of this formula, one built by analogy with a form of IrSbS, in space group Pca2_1."]}, "run_times": {"this_property": ["Our DFT code, r²SCAN single point with Bader charges (12 atoms, 250 k-points): 23 s on 4 vCPUs (AMD EPYC)."]}}